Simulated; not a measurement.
{"material": "amorphous Ga₂Zr₂O₇ on 4H-SiC", "family": "amorphous insulators on GaN and silicon carbide", "design": {"channel": "4H-SiC", "host": "Zr", "guest": "Ga", "share": 0.5, "nitrogen": 0}, "what": "one cell of amorphous Ga₂Zr₂O₇", "formula": "Ga20Zr20O70", "method": "Quenched from the melt with the learned potential PET-MAD, which also gave the vibrations, and relaxed with its cell in r²SCAN (our DFT code). The gap with vibrations is from one snapshot, so its difference from the gap at rest is noisy. A gap is at Γ. It passes over one filled level for every 20 anions, and up to as many empty ones that are spread over fewer than ten atoms. The optical permittivity is from r²SCAN in VASP.", "check_against_measurements": {"summary": "Barriers for holes were compared with 18 photoemission values from three groups, mostly of simple oxides on GaN. A change of insulator within one group's values was 0.63 eV off, against 1.03 eV for predicting no change, but among the metal oxides alone it was hardly better than predicting no change. Barriers for electrons failed the same check (1.6 eV off, no better than no change), and oxynitrides, the interface's own dipole and the other properties are unchecked.", "properties": {"barrier for holes": {"bar": "missed, with an error in a change of 0.63 eV, where 0.5 was allowed and predicting no change gives 1.03", "least_change_taken_as_resolved": "0.65 eV"}}, "failed": {"barrier for electrons": "an error in a change of 1.63 eV, against a bar of 0.50 and 1.60 for predicting no change"}}, "known_limit": "Against 12 measured cases on GaN and SiC, ten of this method's conduction edges were within about 0.8 eV, as often high as low. MgO's was about 3 eV too low, and that of an oxide of Al and Ti 1.5 eV too high. So a change in the barrier for electrons between insulators was no better than predicting none.", "caveats": ["By our own rule, a cell is partly crystallised if its cations' strongest Bragg peak is over half a perfect crystal's. Glassy ones have 0.15 to 0.4 of it, and some lie between.", "The hybrid's gaps of these glasses can miss those of real films by about 2 eV either way. Silica's is 9.9 eV against a measured 8.9 (Afanas'ev and Stesmans, 2000), and MgO's barriers on GaN are 2.3 eV for holes and 0.1 for electrons, against a measured 1.2 and 2.8 (Supardan and colleagues, 2019)."], "quench_ps": 14.1, "partly_crystallised": false, "density_g_cm3": 4.943, "optical_permittivity_zz": 3.713, "gap_ev": {"r2scan": 3.851, "hse06": 4.972, "dielectric_dependent_pbe0": 5.912, "dielectric_dependent_pbe0_with_vibrations": 5.657}, "cations": {"Ga": {"anions_around": 4.45, "median_bond_angstrom": 1.886}, "Zr": {"anions_around": 6.25, "median_bond_angstrom": 2.117}}, "largest_force_left_ev_angstrom": 0.041, "structure_from_learned_potential": {"lattice_angstrom": [[11.351, 0.0, 0.0], [0.0, 11.351, 0.0], [0.0, 0.0, 11.351]], "sites_fractional": [["O", 0.4251, 0.3182, 0.4146], ["O", 0.3741, 0.156, 0.9847], ["O", 0.1432, 0.7365, 0.1035], ["O", 0.2338, 0.986, 0.1719], ["O", 0.3637, 0.2735, 0.7246], ["Ga", 0.6918, 0.441, 0.2301], ["O", 0.3653, 0.1816, 0.1998], ["O", 0.7894, 0.8108, 0.7365], ["O", 0.8198, 0.1405, 0.7056], ["Zr", 0.8916, 0.6639, 0.3626], ["O", 0.7641, 0.3803, 0.8379], ["Ga", 0.3806, 0.6262, 0.6044], ["O", 0.1004, 0.1784, 0.0562], ["O", 0.9996, 0.2159, 0.3861], ["Ga", 0.1809, 0.6993, 0.2561], ["O", 0.7466, 0.2119, 0.4717], ["Ga", 0.694, 0.9022, 0.977], ["Zr", 0.055, 0.3434, 0.9739], ["Ga", 0.0103, 0.6089, 0.0456], ["Zr", 0.6916, 0.905, 0.3256], ["Ga", 0.9347, 0.448, 0.6873], ["O", 0.8224, 0.7991, 0.9783], ["O", 0.7435, 0.5801, 0.2986], ["Ga", 0.8653, 0.8282, 0.1371], ["O", 0.4918, 0.1483, 0.5539], ["O", 0.6026, 0.0539, 0.3632], ["O", 0.3627, 0.0189, 0.7593], ["O", 0.0279, 0.3839, 0.8042], ["O", 0.5539, 0.8518, 0.9193], ["O", 0.7375, 0.7202, 0.47], ["O", 0.8637, 0.8407, 0.3077], ["Ga", 0.1313, 0.8935, 0.0849], ["O", 0.9505, 0.7609, 0.5179], ["O", 0.8128, 0.0636, 0.274], ["O", 0.7128, 0.5985, 0.8885], ["O", 0.2338, 0.9457, 0.5836], ["Zr", 0.9743, 0.0664, 0.9594], ["Zr", 0.4387, 0.7309, 0.8691], ["Zr", 0.4456, 0.1494, 0.3576], ["O", 0.9141, 0.3191, 0.5953], ["Zr", 0.7403, 0.199, 0.8543], ["O", 0.1352, 0.4992, 0.0493], ["O", 0.216, 0.3261, 0.9048], ["O", 0.1379, 0.2589, 0.6145], ["O", 0.4264, 0.7858, 0.5653], ["Zr", 0.4541, 0.162, 0.8247], ["O", 0.0786, 0.5203, 0.6361], ["Ga", 0.9848, 0.1758, 0.6583], ["Zr", 0.6585, 0.5043, 0.7307], ["O", 0.5802, 0.2306, 0.9449], ["O", 0.5929, 0.9362, 0.593], ["O", 0.3413, 0.4644, 0.6103], ["O", 0.9059, 0.2281, 0.9484], ["Zr", 0.9411, 0.0332, 0.3985], ["Ga", 0.2522, 0.1295, 0.0901], ["O", 0.3783, 0.4083, 0.1322], ["Zr", 0.2117, 0.3836, 0.7396], ["Zr", 0.6822, 0.0883, 0.5911], ["Ga", 0.2355, 0.9856, 0.3389], ["O", 0.2837, 0.585, 0.223], ["O", 0.9949, 0.6571, 0.882], ["O", 0.0747, 0.8333, 0.7023], ["Zr", 0.1413, 0.6684, 0.7619], ["Zr", 0.4885, 0.2753, 0.0912], ["O", 0.555, 0.7778, 0.3333], ["Zr", 0.4691, 0.3418, 0.5907], ["O", 0.0859, 0.656, 0.3804], ["O", 0.4963, 0.6219, 0.7368], ["O", 0.195, 0.4076, 0.4029], ["Zr", 0.1211, 0.8175, 0.5205], ["Ga", 0.4108, 0.7917, 0.4014], ["O", 0.6523, 0.4145, 0.0783], ["O", 0.5894, 0.4989, 0.5539], ["Ga", 0.7656, 0.4675, 0.9752], ["O", 0.7913, 0.9608, 0.494], ["O", 1.0, 0.0501, 0.5585], ["O", 0.3944, 0.9706, 0.4022], ["Ga", 0.8101, 0.8176, 0.5831], ["Ga", 0.0925, 0.5141, 0.4719], ["Zr", 0.1822, 0.9607, 0.763], ["Ga", 0.7153, 0.1841, 0.3102], ["Ga", 0.1484, 0.2505, 0.4515], ["Ga", 0.2929, 0.5339, 0.0632], ["O", 0.4098, 0.6096, 0.4283], ["O", 0.0505, 0.0921, 0.7919], ["O", 0.5914, 0.3359, 0.7149], ["O", 0.9162, 0.4697, 0.0316], ["Ga", 0.8795, 0.3266, 0.4333], ["O", 0.9368, 0.4873, 0.4232], ["O", 0.7027, 0.8877, 0.1467], ["Zr", 0.6034, 0.6125, 0.4142], ["O", 0.3975, 0.6328, 0.9994], ["O", 0.2593, 0.8069, 0.3499], ["O", 0.1443, 0.9634, 0.9418], ["O", 0.2756, 0.7916, 0.8154], ["Ga", 0.8356, 0.7049, 0.8452], ["O", 0.5459, 0.483, 0.2972], ["O", 0.932, 0.6772, 0.1735], ["O", 0.793, 0.3318, 0.2887], ["O", 0.084, 0.931, 0.369], ["Zr", 0.4238, 0.9694, 0.5926], ["O", 0.8183, 0.556, 0.679], ["O", 0.5774, 0.2336, 0.2357], ["Zr", 0.3688, 0.4635, 0.3205], ["O", 0.6084, 0.1, 0.7629], ["O", 0.9771, 0.9456, 0.103], ["O", 0.2482, 0.5473, 0.8136], ["O", 0.2525, 0.1407, 0.3954], ["O", 0.22, 0.6835, 0.5911], ["O", 0.7852, 0.0384, 0.9445]]}, "structure_after_r2scan": {"lattice_angstrom": [[11.328, -0.177, 0.003], [-0.177, 11.307, -0.038], [0.003, -0.038, 11.382]], "sites_fractional": [["O", 0.4161, 0.3215, 0.4159], ["O", 0.3708, 0.1761, 0.9781], ["O", 0.1426, 0.735, 0.1033], ["O", 0.2347, 0.9872, 0.1688], ["O", 0.3453, 0.2649, 0.7129], ["Ga", 0.6885, 0.4351, 0.2346], ["O", 0.3798, 0.1701, 0.1949], ["O", 0.7938, 0.8095, 0.7375], ["O", 0.8247, 0.1346, 0.7081], ["Zr", 0.8925, 0.6629, 0.3648], ["O", 0.7597, 0.3695, 0.8323], ["Ga", 0.373, 0.63, 0.6017], ["O", 0.1063, 0.1797, 0.0554], ["O", 0.9998, 0.2166, 0.3864], ["Ga", 0.183, 0.6986, 0.2546], ["O", 0.7497, 0.211, 0.4686], ["Ga", 0.6979, 0.8863, 0.9673], ["Zr", 0.0556, 0.3436, 0.9772], ["Ga", 0.0081, 0.6075, 0.0456], ["Zr", 0.6926, 0.911, 0.3114], ["Ga", 0.9289, 0.4429, 0.6973], ["O", 0.8219, 0.7823, 0.9749], ["O", 0.7423, 0.5775, 0.3026], ["Ga", 0.8633, 0.8189, 0.1332], ["O", 0.4981, 0.1548, 0.5501], ["O", 0.602, 0.0557, 0.3492], ["O", 0.3692, 0.0276, 0.7616], ["O", 0.0268, 0.3722, 0.8053], ["O", 0.5534, 0.8428, 0.9121], ["O", 0.7441, 0.7025, 0.4845], ["O", 0.859, 0.8387, 0.3044], ["Ga", 0.1311, 0.8915, 0.0839], ["O", 0.9523, 0.7715, 0.5136], ["O", 0.8171, 0.0653, 0.2716], ["O", 0.7006, 0.5912, 0.8915], ["O", 0.2352, 0.9539, 0.5853], ["Zr", 0.9795, 0.0619, 0.9587], ["Zr", 0.4318, 0.7236, 0.8656], ["Zr", 0.4492, 0.154, 0.3585], ["O", 0.9096, 0.3188, 0.5976], ["Zr", 0.7458, 0.1866, 0.8621], ["O", 0.1309, 0.4991, 0.0572], ["O", 0.2196, 0.3452, 0.9087], ["O", 0.1332, 0.263, 0.6107], ["O", 0.417, 0.7933, 0.5668], ["Zr", 0.4562, 0.1815, 0.8221], ["O", 0.0734, 0.5198, 0.6439], ["Ga", 0.9873, 0.1759, 0.6589], ["Zr", 0.6469, 0.5047, 0.7367], ["O", 0.59, 0.216, 0.9562], ["O", 0.5921, 0.9414, 0.5976], ["O", 0.3348, 0.4653, 0.6079], ["O", 0.9076, 0.2214, 0.9559], ["Zr", 0.9431, 0.0311, 0.398], ["Ga", 0.2572, 0.1311, 0.0869], ["O", 0.3725, 0.4017, 0.1375], ["Zr", 0.2091, 0.3867, 0.7398], ["Zr", 0.6889, 0.0902, 0.5906], ["Ga", 0.2394, 0.9877, 0.3344], ["O", 0.2885, 0.5889, 0.2219], ["O", 0.9981, 0.654, 0.8821], ["O", 0.0788, 0.8339, 0.7005], ["Zr", 0.1372, 0.6703, 0.7598], ["Zr", 0.4957, 0.2786, 0.0934], ["O", 0.5627, 0.7791, 0.345], ["Zr", 0.4588, 0.3445, 0.5912], ["O", 0.0853, 0.6588, 0.3783], ["O", 0.4955, 0.6257, 0.7274], ["O", 0.1924, 0.4146, 0.4043], ["Zr", 0.1239, 0.8227, 0.5182], ["Ga", 0.4143, 0.7956, 0.4034], ["O", 0.6489, 0.4132, 0.0802], ["O", 0.5944, 0.4837, 0.5572], ["Ga", 0.7607, 0.4601, 0.9707], ["O", 0.7881, 0.9583, 0.4895], ["O", 0.9999, 0.0494, 0.5573], ["O", 0.3958, 0.9763, 0.4035], ["Ga", 0.8111, 0.8194, 0.5833], ["Ga", 0.0958, 0.5229, 0.4798], ["Zr", 0.188, 0.9642, 0.7648], ["Ga", 0.7207, 0.1859, 0.3071], ["Ga", 0.1501, 0.2537, 0.4492], ["Ga", 0.292, 0.525, 0.064], ["O", 0.4137, 0.6107, 0.433], ["O", 0.0551, 0.092, 0.7921], ["O", 0.5462, 0.3563, 0.7502], ["O", 0.9127, 0.4661, 0.0234], ["Ga", 0.8835, 0.3287, 0.4347], ["O", 0.9382, 0.4912, 0.4301], ["O", 0.7022, 0.8823, 0.1372], ["Zr", 0.6057, 0.6091, 0.4198], ["O", 0.3985, 0.6228, 0.9967], ["O", 0.2635, 0.8088, 0.3481], ["O", 0.1474, 0.9643, 0.9427], ["O", 0.2753, 0.7962, 0.8132], ["Ga", 0.836, 0.6913, 0.8354], ["O", 0.5435, 0.4838, 0.2988], ["O", 0.9292, 0.6718, 0.174], ["O", 0.8008, 0.3351, 0.2867], ["O", 0.0872, 0.9331, 0.3679], ["Zr", 0.4247, 0.9769, 0.5955], ["O", 0.8231, 0.5603, 0.7024], ["O", 0.5829, 0.2501, 0.245], ["Zr", 0.3649, 0.4651, 0.3198], ["O", 0.6085, 0.1194, 0.7551], ["O", 0.9766, 0.9388, 0.0983], ["O", 0.2542, 0.5581, 0.8041], ["O", 0.2528, 0.1456, 0.3886], ["O", 0.2121, 0.6786, 0.5811], ["O", 0.7917, 0.0243, 0.9382]]}, "run_times": ["r²SCAN and HSE06 on the channel's crystal in our DFT code (8 atoms): 8 s on 16 vCPUs (Intel Xeon).", "melt, quench and vibrations of the glass with PET-MAD, 6 runs (110 atoms): 1,661 to 1,994 s each on 4 vCPUs (AMD EPYC).", "r²SCAN relaxation of the glass in our DFT code, 6 runs (110 atoms): 145 to 671 s each on 16 vCPUs (AMD EPYC, Intel Xeon).", "levels of the glass in our DFT code, once with HSE06 and twice with dielectric-dependent PBE0, 6 runs (110 atoms): 253 to 833 s each on 16 vCPUs (AMD EPYC, Intel Xeon).", "melt and quench of the insulator on the channel with PET-MAD, 10 runs (279 atoms): 617 to 3,251 s each on 16 vCPUs (AMD EPYC, Intel Xeon).", "r²SCAN relaxation of the stack in our DFT code, 10 runs (375 atoms): 192 to 665 s each on 16 vCPUs (AMD EPYC, Intel Xeon)."]}